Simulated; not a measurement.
{"formula": "C4H12O14P2Zn", "space_group": "P-1", "property": "refractive index and optical absorption", "method": {"name": "r²SCAN+rVV10 by independent particles, moved to HSE06's gap, without excitons, local fields, phonons or spin–orbit coupling", "program": "dft", "known_error": "In our tests on 54 crystals with direct gaps over 1.2 eV, it missed the refractive index measured below the gap by 3% on average, while Abbe numbers were about a quarter too high, and absorption near the edge was often only half the measured."}, "notes": ["Local fields would lower the index and the absorption most for light polarised perpendicular to its chains.", "The onsets share the error of HSE06's gap. In our tests on 19 crystals other than halides to which it gave over 6 eV, HSE06 missed the measured gap, mostly an edge of absorption, by 0.65 eV on average, and was usually too narrow.", "Coordinates of k are in the reciprocal axes of the conventional cell.", "The remaining notes are on the crystal's structure and ground state.", "The gap in r²SCAN+rVV10 is typically 20 to 30% too narrow, by our tests."], "structure": {"cell": {"a": 5.085, "b": 5.202, "c": 11.654, "alpha": 79.33, "beta": 88.55, "gamma": 84.78}, "sites": [["Zn", "1a", 0, 0, 0], ["H", "2i", 0.0227, 0.8682, 0.6904], ["H", "2i", 0.19, 0.2389, 0.4049], ["H", "2i", 0.2052, 0.2365, 0.8012], ["H", "2i", 0.3867, 0.8324, 0.8232], ["H", "2i", 0.4394, 0.1736, 0.8915], ["H", "2i", 0.4493, 0.7228, 0.4641], ["C", "2i", 0.0254, 0.3028, 0.3447], ["C", "2i", 0.2081, 0.6042, 0.5879], ["P", "2i", 0.2645, 0.4423, 0.1459], ["O", "2i", 0.0898, 0.5124, 0.2555], ["O", "2i", 0.1432, 0.2382, 0.0963], ["O", "2i", 0.2924, 0.7077, 0.0709], ["O", "2i", 0.2813, 0.1021, 0.8641], ["O", "2i", 0.2938, 0.792, 0.5092], ["O", "2i", 0.3008, 0.3741, 0.6044], ["O", "2i", 0.4625, 0.669, 0.7959]], "relaxed_in": "r²SCAN+rVV10", "starting_structure": "a measured one from the Crystallography Open Database"}, "values": {"refractive_index_at_long_wavelengths": 1.56, "electronic_permittivity": 2.43, "refractive_index_at_589_nm": 1.57, "refractive_index_at_589_nm_by_polarisation": {"at 39° from c": 1.52, "at 39° from a": 1.57, "nearly perpendicular to the ac plane": 1.62}, "birefringence_at_long_wavelengths": 0.098, "birefringence_at_589_nm": 0.102, "abbe_number": 77, "onset_of_direct_absorption_at_1_per_μm_eV": 6.92, "onset_above_band_gap_eV": 0.68, "onset_of_direct_absorption_at_10_per_μm_eV": 8.36, "direct_absorption_at_589_nm_per_μm": 0, "efficiency_of_an_ideal_solar_cell_0.5_μm_thick_by_direct_absorption_percent": 0.0}, "ground_state": {"method": "r²SCAN+rVV10", "program": "dft", "energy_above_hull_meV_per_atom": 83, "magnetic_order": "none"}, "notes_on_the_results": {"notes": ["Every transition is moved up by 1.38 eV, which makes the least direct gap 6.55 eV, as in HSE06. The band gap in HSE06 is 6.24 eV, and without phonons nothing is absorbed between the two.", "The transition across r²SCAN+rVV10's least direct gap, at the zone-boundary point k = (0.5, 0.5, 0), is forbidden or nearly so: its Kane energy 2|p|²/m is under 0.01 eV. The first transition at that point whose mean Kane energy is 1 eV or more lies 1.84 eV higher.", "Direct absorption that is under 1 per μm, but can still matter in a thick piece, begins at the least direct gap of 6.55 eV.", "Some polarisation reaches 1 per μm at 6.77 eV, and at 7.41 eV all of them do, a spread of 0.63 eV. The first polarisation lies nearly perpendicular to the ab plane and the last at 29° from b, 75° apart. In between, the strongest absorption falls back to 1.9 per μm, at 7.16 eV.", "Up to 14 eV, the mean ε₂, smoothed, has peaks of 2.5 at 8.8 eV, 2.4 at 11.4 eV and 2.3 at 12.3 eV.", "The remaining notes are on the crystal's structure and ground state.", "Its volume ends 5% smaller than in the measured structure from which it began. The calculation leaves out thermal and zero-point expansion."]}, "run_times": {"this_property": ["HSE06 single point with band energies (33 atoms, 24 k-points, bands at 4 k-points): 24 s on 16 vCPUs (AMD EPYC).", "r²SCAN+rVV10 single point with independent-particle optics, 2 runs (33 atoms, 60 k-points): 18 s (1 k-point for the optics, 53 empty bands) and 2.8 min (77 empty bands) on 16 vCPUs (AMD EPYC).", "Together these used 55 vCPU-minutes."]}}